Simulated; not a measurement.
{"formula": "TiSn7O16", "space_group": "Immm", "property": "thermal expansion", "method": {"name": "the quasi-harmonic approximation to first order (Grüneisen's relation), by finite displacements in r²SCAN", "program": "The DFT code for the forces and stresses, with our own scripts for the phonons and their sums", "known_error": "In our test of r²SCAN on 31 insulators without moments, mostly simple and all bonded in three dimensions, the mean coefficient near 300 K was typically 9% from the measured one, and nine in ten were within 20%, while the seven whose axes were compared, all uniaxial, were typically 1 × 10⁻⁶/K off along an axis and 4 at worst, which a crystal that expands more may exceed."}, "notes": ["The phonons are frozen waves at 4 special wavevectors, in supercells of up to 48 atoms, with the crystal pulled and pushed by up to 0.8%.", "The modes and the stiffness are kept as at 0 K, so above 300 K a real crystal's coefficient usually rises further than these do.", "The full quasi-harmonic approximation, which lets the crystal soften as it swells and here, as a simplification, takes each frequency as a straight line in the strain, tends to overshoot in insulators.", "The listed modes are at the volume of 0 K, and their Grüneisen parameters are for pressure from all sides. A single mode's is less sure than a group's, above all at a low frequency.", "Left out are defects, melting and other changes of phase, and any anharmonicity beyond the modes' shift with strain.", "A mean coefficient is over the directions, and at one temperature unless a range is named. The bulk moduli are Reuss's bound. Those at 0 and 300 K are the static lattice's at those temperatures' volumes, so they have only the softening that comes from swelling. The modes are grouped by frequency, and their Grüneisen parameters are weighted by heat capacity. Those, the thermal pressures and any compliances are at the volume of 0 K with zero-point motion, and the mean coefficient is the thermal pressure over three times the modulus there.", "Wavevectors q are in the reciprocal axes of the conventional cell.", "The values leave out spin–orbit coupling.", "The remaining notes are on the crystal's structure and ground state.", "The gap in r²SCAN is typically 20 to 30% too narrow, by our tests."], "values": {"mean_linear_expansion_at_300_K_1e-6_per_K": 3.9, "expansion_by_axis_at_300_K_1e-6_per_K": {"a": 3.4, "b": 4.0, "c": 4.3}, "thermal_pressure_by_axis_at_300_K_MPa_per_K": {"a": 2.1, "b": 2.3, "c": 3.0}, "compliances_at_0_K_per_TPa": {"S11": 2.77, "S22": 2.81, "S33": 3.06, "S12": 0.33, "S13": -1.07, "S23": -1.08}, "mean_linear_expansion_by_temperature_1e-6_per_K": {"100 K": 0.9, "200 K": 2.6, "300 K": 3.9, "400 K": 4.6, "500 K": 5.0, "700 K": 5.5, "1000 K": 5.7, "1300 K": 5.8}, "mean_linear_expansion_from_300_to_1000_K_1e-6_per_K": 5.2, "fully_quasi_harmonic_expansion_at_300_K_1e-6_per_K": 4.0, "mean_gruneisen_parameter_at_300_K": 0.91, "mean_frequency_by_third_of_the_modes_cm-1": {"lowest": 170, "middle": 355, "highest": 619}, "gruneisen_parameter_by_third_of_the_modes": {"lowest": 0.5, "middle": 1.0, "highest": 1.6}, "part_of_mean_expansion_by_third_of_the_modes_1e-6_per_K": {"lowest": 0.9, "middle": 1.5, "highest": 1.6}, "thermal_pressure_at_300_K_MPa_per_K": 2.3, "zero_point_swelling_percent_of_volume": 0.61, "volume_at_300_K_Å3_per_atom": 11.98, "density_at_300_K_g_per_cm3": 6.56, "static_bulk_modulus_GPa": 207, "bulk_modulus_at_0_K_GPa": 201, "bulk_modulus_at_300_K_GPa": 200, "heat_capacity_at_constant_pressure_at_300_K_J_per_K_mol_atoms": 18.6, "specific_heat_at_300_K_J_per_g_K": 0.394, "calculated_wavevectors": [{"at": "q = (0, 0, 1)", "percent_of_zone": 25.0, "modes_as_cm-1_and_gruneisen_parameter": [[82, -0.4], [82, -0.2], [87, 1.3], [90, 0.3], [91, 0.1], [95, 0.6], [107, -1.7], [108, -0.9], [119, 0.4], [123, 0.3], [181, -1.85], [188, -1.74], [193, 0.97], [198, 1.77], [203, 1.01], [214, 1.98], [221, 0.36], [224, 0.87], [227, 0.97], [232, 0.55], [237, 0.95], [239, -0.5], [242, 0.75], [249, 0.21], [252, -0.17], [256, 0.86], [257, 4.05], [257, -0.42], [260, 0.88], [261, -0.32], [267, 0.46], [271, -0.21], [275, 1.43], [286, 0.16], [310, 0.75], [350, 0.41], [354, 0.84], [364, 2.08], [365, 0.46], [366, 1.61], [435, 1.54], [436, 1.62], [457, 1.76], [467, 1.4], [470, 1.42], [498, 1.29], [499, 1.31], [509, 1.3], [516, 1.41], [518, 1.25], [519, 1.17], [539, 1.77], [542, 2.58], [552, 1.59], [562, 1.28], [570, 1.14], [573, 1.27], [582, 2.39], [586, 2.34], [588, 2.32], [598, 2.15], [608, 1.65], [609, 1.67], [615, 2.15], [666, 1.18], [685, 1.28], [699, 1.6], [718, 1.58], [734, 1.62], [741, 1.66], [742, 1.6], [757, 1.61]]}, {"at": "q = (0, 1/2, 1/2)", "percent_of_zone": 25.0, "modes_as_cm-1_and_gruneisen_parameter": [[71, -0.3], [73, -0.1], [113, -0.7], [114, 0.8], [116, -0.6], [121, 1.2], [138, 0.4], [139, 1.1], [143, 2.3], [157, 1.1], [159, 0.8], [161, 0.8], [177, -1.47], [180, -1.35], [181, 1.45], [199, 1.24], [201, 1.36], [207, 1.18], [211, 2.21], [235, -0.47], [235, 0.9], [237, 0.04], [245, 0.13], [252, 0.47], [256, -0.2], [264, -0.1], [267, 0.02], [272, 0.07], [277, 2.31], [283, 0.86], [283, 0.8], [285, 0.9], [302, 1.08], [307, 0.61], [314, 0.39], [315, 0.5], [326, 0.73], [354, 1.49], [361, 1.12], [369, 0.68], [398, 2.01], [442, 1.55], [453, 1.69], [463, 1.54], [473, 2.1], [485, 1.73], [486, 1.74], [487, 1.3], [491, 1.5], [493, 1.26], [512, 1.35], [528, 1.38], [547, 1.38], [548, 1.13], [558, 1.16], [564, 1.21], [569, 1.17], [585, 2.39], [590, 2.27], [604, 1.79], [606, 1.71], [614, 2.18], [627, 1.78], [634, 1.5], [659, 1.63], [688, 1.66], [718, 1.67], [723, 1.65], [727, 1.61], [729, 1.63], [749, 1.66], [764, 1.64]]}, {"at": "q = (1/2, 0, 1/2)", "percent_of_zone": 25.0, "modes_as_cm-1_and_gruneisen_parameter": [[71, -0.3], [72, 0.0], [108, 1.6], [112, -0.6], [117, 0.7], [120, 0.8], [138, 0.3], [139, 0.3], [157, 0.6], [163, 1.5], [163, 1.2], [169, 0.8], [175, -1.46], [180, 1.45], [182, -1.17], [186, 1.43], [194, 1.45], [203, 0.63], [208, 1.31], [223, 1.52], [230, -0.55], [235, -0.18], [245, 0.26], [245, -0.35], [262, -0.01], [263, -0.01], [269, -0.1], [277, 1.01], [278, 0.77], [288, 0.69], [289, 0.02], [305, 0.47], [306, 0.48], [309, 1.13], [310, 1.0], [322, 0.42], [341, 1.12], [356, 1.23], [363, 1.16], [366, 0.78], [421, 1.81], [427, 1.9], [447, 2.15], [449, 1.46], [479, 1.56], [480, 1.41], [493, 1.63], [496, 1.52], [505, 1.31], [520, 1.37], [531, 1.23], [536, 1.43], [542, 1.56], [544, 2.17], [545, 2.14], [547, 1.35], [572, 1.24], [580, 1.16], [582, 2.36], [584, 1.76], [596, 2.2], [611, 1.63], [642, 1.52], [644, 1.6], [665, 1.69], [696, 1.65], [705, 1.67], [723, 1.65], [733, 1.65], [738, 1.59], [755, 1.67], [761, 1.69]]}, {"at": "q = (1/2, 1/2, 0)", "percent_of_zone": 25.0, "modes_as_cm-1_and_gruneisen_parameter": [[113, 0.6], [114, 0.5], [122, 0.5], [123, 0.1], [141, 1.8], [143, 0.9], [145, 0.8], [150, 1.1], [155, 1.3], [157, 0.8], [161, 1.0], [162, 1.1], [162, 1.2], [164, 0.9], [165, 1.2], [179, 0.92], [194, 1.69], [215, 0.89], [228, -0.45], [228, -0.63], [233, -0.49], [241, 0.12], [247, 0.59], [247, -0.21], [256, 1.21], [257, 0.4], [265, -0.24], [267, -0.03], [269, 0.26], [275, 1.03], [276, 1.24], [279, 0.01], [307, 0.44], [317, 0.3], [321, 1.04], [325, 0.41], [338, 0.95], [366, 1.24], [366, 0.63], [368, 1.13], [415, 1.82], [425, 1.61], [430, 1.69], [452, 2.2], [471, 1.65], [477, 2.14], [488, 1.83], [493, 1.74], [497, 1.83], [504, 1.41], [507, 1.52], [523, 1.21], [524, 1.23], [526, 1.41], [527, 1.25], [558, 1.17], [567, 1.71], [591, 1.84], [608, 1.51], [617, 1.89], [629, 1.55], [629, 1.63], [636, 1.5], [645, 1.58], [662, 1.76], [685, 1.74], [723, 1.74], [725, 1.67], [730, 1.75], [731, 1.72], [757, 1.67], [763, 1.68]]}]}, "structure": {"cell": {"a": 6.7, "b": 6.708, "c": 12.692}, "sites": [["Ti", "2a", 0, 0, 0], ["Sn", "2c", 0.5, 0.5, 0], ["Sn", "4i", 0, 0, 0.2474], ["Sn", "4j", 0.5, 0, 0.1236], ["Sn", "4j", 0.5, 0, 0.3757], ["O", "4e", 0.2988, 0, 0], ["O", "4f", 0.1955, 0.5, 0], ["O", "8l", 0, 0.1904, 0.1189], ["O", "8l", 0, 0.1944, 0.374], ["O", "8m", 0.3058, 0, 0.2499]], "relaxed_in": "r²SCAN", "starting_structure": "an ordered model of a disordered alloy, made by putting other elements into a structure from the Materials Project or the Crystallography Open Database and relaxing it with the learned potential PET-OMat"}, "ground_state": {"method": "r²SCAN", "program": "dft", "energy_above_hull_meV_per_atom": 15, "magnetic_order": "none"}, "notes_on_the_results": {"notes": ["As a check, a set that samples the zone more coarsely (one special wavevector, in a supercell of 48 atoms) gives a mean coefficient of 4.0 × 10⁻⁶/K and a mean Grüneisen parameter of 0.92. Along an axis the two sets' coefficients differ by up to 0.4 × 10⁻⁶/K. Both sets were chosen by the learned potentials PET-OMAD and PET-MAD, which give 4.8 and 4.6 × 10⁻⁶/K for the mean coefficient, on structures that the potentials relaxed and DFT didn't.", "In the coarser set of wavevectors, the Grüneisen parameters of the groups of modes differ by up to 0.04, and their mean frequencies by up to 1%.", "Modes with a negative Grüneisen parameter cancel 9% of what the rest adds to the mean coefficient. In the coarser set that share is 9%.", "In DFT the crystal has no imaginary mode at the wavevectors that were calculated for these numbers, near the volume that zero-point motion gives it. It is stable throughout the zone in the learned potentials PET-OMAD, PET-MAD and PET-OMat, on structures that the potentials relaxed and DFT didn't.", "A separate calculation of its harmonic spectrum, by frozen waves, found no imaginary mode at its own wavevectors."]}, "run_times": {"this_property": ["The learned potential PET-OMAD, relaxation, and quasi-harmonic phonons in supercells (24-atom unit cell): 7.7 min on 4 vCPUs (AMD EPYC).", "The learned potential PET-MAD, relaxation, and quasi-harmonic phonons in supercells (24-atom unit cell): 10 min on 4 vCPUs (AMD EPYC).", "The learned potential PET-OMat, relaxation, and quasi-harmonic phonons in supercells (24-atom unit cell): 7.9 min on 4 vCPUs (AMD EPYC).", "r²SCAN single point, 38 runs (24 atoms, 75 k-points): 14 to 25 s each on 4 vCPUs (AMD EPYC), summing to 12 min.", "r²SCAN single point, 474 runs (48 atoms): from 24 s (48 k-points) to 79 s (60 k-points) on 16 vCPUs (AMD EPYC), summing to 6.0 h.", "Together these used 98 vCPU-hours."]}}